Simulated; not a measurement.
{"formula": "K2Mn2(P2O7)F2", "space_group": "Pbcn", "property": "refractive index and optical absorption", "method": {"name": "r²SCAN+U by independent particles, moved to HSE06's gap, without excitons, local fields, phonons or spin–orbit coupling", "program": "dft", "known_error": "We have no test on magnets, and in our tests on 54 other crystals with direct gaps over 1.2 eV, it missed the refractive index measured below the gap by 3% on average."}, "notes": ["In a magnet one shift for all transitions is crude, and those within an ion's own shell, which colour many such crystals, are missing.", "The onsets share the error of HSE06's gap. We have no test on such salts of divalent manganese, and in our tests on ten ionic halides without moments, to which it gave 4 to 6 eV, HSE06 was 1.1 to 2.6 eV narrower than the measured band gap.", "The remaining notes are on the crystal's structure and ground state.", "In our tests on oxides of divalent Mn or Ni, the gap in r²SCAN with a U was mostly too narrow, by up to 1.8 eV.", "r²SCAN+U can choose the wrong magnetic order, or give one to a crystal that really has none."], "caution": "The crystal's structure or ground state is in some doubt; see the notes after the results.", "structure": {"cell": {"a": 6.903, "b": 11.308, "c": 10.636}, "sites": [["K", "8d", -0.0022, 0.3257, 0.0632], ["Mn", "4a", 0, 0, 0], ["Mn", "4c", 0, 0.8339, 0.25], ["P", "8d", 0.2156, 0.4219, 0.7499], ["O", "4c", 0, 0.5184, 0.25], ["O", "8d", 0.1738, 0.014, 0.8272], ["O", "8d", 0.1996, 0.3024, 0.8144], ["O", "8d", 0.2224, 0.0871, 0.1137], ["F", "8d", 0.1221, 0.1551, 0.5721]], "relaxed_in": "r²SCAN+U (U = 1.7 eV on Mn)", "starting_structure": "a measured one from the Crystallography Open Database"}, "values": {"refractive_index_at_long_wavelengths": 1.57, "electronic_permittivity": 2.48, "refractive_index_at_589_nm": 1.59, "refractive_index_at_589_nm_by_polarisation": {"along a": 1.58, "along b": 1.59, "along c": 1.59}, "birefringence_at_long_wavelengths": 0.015, "birefringence_at_589_nm": 0.016, "abbe_number": 71, "onset_of_direct_absorption_at_1_per_μm_eV": 6.17, "onset_above_band_gap_eV": 1.29, "onset_of_direct_absorption_at_10_per_μm_eV": 8.08, "direct_absorption_at_589_nm_per_μm": 0, "efficiency_of_an_ideal_solar_cell_0.5_μm_thick_by_direct_absorption_percent": 0.0}, "ground_state": {"method": "r²SCAN+U", "program": "dft", "energy_above_hull_meV_per_atom": 0, "magnetic_order": "antiferromagnetic", "kind_of_order_is_decided_in_this_method": false}, "notes_on_the_results": {"notes": ["Every transition is moved up by 1.06 eV, which makes the least direct gap 4.92 eV, as in HSE06. The band gap in HSE06 is 4.89 eV, and without phonons nothing is absorbed between the two.", "The transition across r²SCAN+U's least direct gap, at Γ, is forbidden or nearly so: its Kane energy 2|p|²/m is under 0.01 eV. The first transition at that point whose mean Kane energy is 1 eV or more lies 3.02 eV higher.", "Direct absorption that is under 1 per μm, but can still matter in a thick piece, begins at the least direct gap of 4.92 eV.", "Some polarisation reaches 1 per μm at 5.99 eV, and at 6.44 eV all of them do, a spread of 0.45 eV. By axis, it is first reached at 6.09 eV along a, 5.99 eV along b and 6.44 eV along c.", "The remaining notes are on the crystal's structure and ground state.", "The magnetic order is undecided, since the lowest states are too close to rank with confidence."]}, "run_times": {"this_property": ["HSE06 single point with band energies (60 atoms, 8 k-points, bands at 4 k-points, spin-polarised): 1.7 min on 32 vCPUs (AMD EPYC).", "r²SCAN+U single point with independent-particle optics (60 atoms, 54 k-points, 445 bands, k·p interpolation between the k-points, spin-polarised): 4.4 min on 16 vCPUs (AMD EPYC).", "r²SCAN+U single point with independent-particle optics (60 atoms, 54 k-points, 1 k-point for the optics, 142 empty bands, spin-polarised): 2.9 min on 16 vCPUs (AMD EPYC).", "Together these used 2.9 vCPU-hours."]}}